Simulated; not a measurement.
{"formula": "Zr0.733Ta0.267C", "space_group": "Fm-3m", "property": "random alloy", "of": {"alloy": "Zr1-xTaxC", "x": 0.267}, "method": {"name": "r²SCAN on a special quasirandom cell of 60 atoms, at 0 K and without the entropy of mixing", "program": "The DFT code, and icet 4.0 for the arrangement", "known_error": "We have no test on such alloys, and in our tests on eight alloys of two metals, the mixing energy missed the measured or fitted one by 17 meV per atom on average, and by 48 in Cu–Au."}, "notes": ["Neither end member was found to have moments, and the cell was calculated without spin.", "The distances are means over each shared site's 6 nearest atoms.", "Our list of phases has no other structure of this formula, so none was compared."], "structure": {"cell": {"a": 4.638}, "sites": [[{"Zr": 0.733, "Ta": 0.267}, "4a", 0, 0, 0], ["C", "4b", 0.5, 0.5, 0.5]], "relaxed_in": "r²SCAN", "starting_structure": "one between the relaxed ZrC and TaC, both begun in the structure of ZrC, which is a measured one from the Crystallography Open Database"}, "values": {"mixing_energy_meV_per_atom": -28.4, "interaction_parameter_eV_per_shared_site": -0.29, "formation_energy_eV_per_atom": -0.947, "density_g_per_cm3": 8.47, "volume_Å3_per_atom": 12.47, "volume_above_vegards_law_percent": -0.5, "mean_nearest_neighbour_distances_Å": {"Zr–C": 2.34, "Ta–C": 2.27}}, "ground_state": {"method": "r²SCAN", "program": "dft", "energy_above_hull_meV_per_atom": 9}, "notes_on_the_results": {"notes": ["Among measured and predicted phases the hull is of Zr2TaC3 (C2/m) and Zr5TaC6 (C2/m), and lies 37 meV per atom below the end members in this structure, from which the mixing energy is taken.", "The mixing energy takes the end members on the cell's own k-points, and would be −27.9 meV per atom with them on their usual meshes. In our tests on small cells of metals, the k-points left errors of up to 4 meV per atom in the mixing energy.", "The structure is the supercell's average, in ZrC's symmetry, and the atoms lie up to 0.10 Å from its sites. A learned potential took the relaxation's first steps, and DFT finished it.", "The formation energy is relative to bcc Ta, ω-Zr (lower in r²SCAN than its usual form) and graphite."]}, "run_times": {"this_property": ["r²SCAN single point, 10 runs (2 atoms): from 2 s (2,000 k-points, spin-polarised, light settings) to 17 s (4,500 k-points) on 4 vCPUs, summing to 66 s.", "r²SCAN single point (60 atoms, 150 k-points): 3.2 min on 16 vCPUs (AMD EPYC).", "r²SCAN relaxation, 4 runs (2 atoms, 4 steps): from 6 s (20×20×20 k-mesh) to 9 s (21×21×21 k-mesh) on 4 vCPUs, summing to 31 s.", "r²SCAN relaxation (60 atoms, 4×4×4 k-mesh, 4 steps): 2.2 min on 16 vCPUs (AMD EPYC).", "r²SCAN single point with band energies, 2 runs (2 atoms): 3 s (12×12×12 k-mesh, bands at 256 k-points) and 6 s (2,000 k-points, bands at 298 k-points) on 4 vCPUs (AMD EPYC).", "The learned potential PET-MAD, first guess at the structure, which DFT may not use (2 atoms): 12 s on 4 vCPUs (AMD EPYC).", "The learned potential PET-MAD, relaxations of the shaken end members, with the choice of their supercell (60 atoms): 29 s on 4 vCPUs (Intel Xeon).", "icet and the learned potential PET-MAD, search for a special quasirandom structure, and its relaxation to start DFT from (60 atoms): 21 s on 4 vCPUs (AMD EPYC).", "Together these used 97 vCPU-minutes.", "Its runs, timed or not, include those on its pure end members."]}}